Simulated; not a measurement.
{"formula": "Sr3Ga8", "space_group": "Immm", "property": "electric field gradients and quadrupole couplings", "method": {"name": "r²SCAN", "program": "dft", "known_error": "In our tests on 74 crystals, 83 quadrupole couplings of various elements lay typically 10% from the measured ones, and within 25% four times in five, though small ones can be far off."}, "notes": ["The gradients are for atoms at rest. Vzz is the tensor's principal value of largest size. A coupling is the size of eQVzz/h, for the isotope's tabulated quadrupole moment Q (Stone, IAEA, INDC(NDS)-0833, 2021). A site's number counts its element's sites in the structure's order."], "caution": "Some of these results are doubtful; see the notes after them.", "structure": {"cell": {"a": 4.34, "b": 4.593, "c": 25.753}, "sites": [["Sr", "2a", 0, 0, 0], ["Sr", "4j", 0.5, 0, 0.1479], ["Ga", "4i", 0, 0, 0.2492], ["Ga", "4i", 0, 0, 0.4512], ["Ga", "4j", 0.5, 0, 0.3065], ["Ga", "4j", 0.5, 0, 0.4045]], "relaxed_in": "r²SCAN", "starting_structure": "a calculated one, made by putting other elements into a structure from the Materials Project or the Crystallography Open Database and relaxing it with the learned potential PET-OMat"}, "values": {"sites": {"Sr1": {"Vzz_1e21_V_per_m2": -0.87, "asymmetry": 0.3, "isotope": "87Sr", "quadrupole_coupling_size_MHz": 6.4, "highest_NQR_line_MHz": 1.06}, "Sr2": {"Vzz_1e21_V_per_m2": 0.55, "asymmetry": 0.68, "isotope": "87Sr", "quadrupole_coupling_size_MHz": 4.03, "highest_NQR_line_MHz": 0.645}, "Ga1": {"Vzz_1e21_V_per_m2": -6.64, "asymmetry": 0.59, "Vzz_axis": "along c", "isotope": "69Ga", "quadrupole_coupling_size_MHz": 27.5, "highest_NQR_line_MHz": 14.5}, "Ga2": {"Vzz_1e21_V_per_m2": 3.79, "asymmetry": 0.26, "Vzz_axis": "along b", "isotope": "69Ga", "quadrupole_coupling_size_MHz": 15.7, "highest_NQR_line_MHz": 7.92}, "Ga3": {"Vzz_1e21_V_per_m2": -2.89, "asymmetry": 0.39, "Vzz_axis": "along c (towards a neighbouring Ga)", "isotope": "69Ga", "quadrupole_coupling_size_MHz": 12.0, "highest_NQR_line_MHz": 6.13}, "Ga4": {"Vzz_1e21_V_per_m2": 4.3, "asymmetry": 0.69, "Vzz_axis": "along b", "isotope": "69Ga", "quadrupole_coupling_size_MHz": 17.8, "highest_NQR_line_MHz": 9.57}}}, "ground_state": {"method": "r²SCAN", "program": "dft", "energy_above_hull_meV_per_atom": 3, "magnetic_order": "none"}, "notes_on_the_results": {"notes": ["At Ga2, a coarser mesh of k-points changes the gradient by 7%.", "By Löwdin's projections, Ga1's p orbital along the axis of Vzz holds 0.77 electrons, and the two across it 0.60 each on average; Ga2's p orbital along the axis of Vzz holds 0.79 electrons, and the two across it 0.75 each on average; Ga4's p orbital along the axis of Vzz holds 0.78 electrons, and the two across it 0.76 each on average. These counts move charge from anions to cations, so they compare only between sites with like neighbours, and to about 0.03 electron. In our tests an imbalance of under 0.2 electron followed the gradient poorly.", "At Sr1 and Sr2, a coarser mesh of k-points may change the gradient by up to a quarter, or by 0.04 × 10²¹ V/m² where it is small."]}, "run_times": {"this_property": ["r²SCAN single point with electric field gradients, 2 runs (11 atoms): 12 s (432 k-points) and 17 s (768 k-points) on 16 vCPUs (AMD EPYC).", "r²SCAN single point (11 atoms, 432 k-points): 18 s on 16 vCPUs (AMD EPYC).", "Together these used 13 vCPU-minutes."]}}